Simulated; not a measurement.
{"formula": "PuNb2O8", "space_group": "C2/m", "property": "magnetic ground state among collinear orders", "method": {"name": "r²SCAN", "program": "dft", "known_error": "On compounds of Ce, Yb and the actinides in our tests, it told rightly whether a magnet has a net moment or is an antiferromagnet in 29 of 41, and gave moments to 30 of 43 that have no magnetic order."}, "notes": ["The moments are spins alone, and a site's is that within a sphere whose radius is about 0.4 of its atom's shortest bond.", "A label such as O1 counts that element's sites, in the structure's order.", "The values with spin–orbit coupling rest on a further run, with no atom moved and the spins started along c. All the others leave it out. A small change in an actinide's spin doesn't show that the coupling matters little.", "A partly filled 5f shell has several states in r²SCAN, and a calculation can end in one that is up to 0.1 eV per atom above the lowest, with another gap and another ranking of the magnetic orders.", "The moments on plutonium are the spins alone, without the orbital moment, which opposes the spin and is usually as large or larger. The real moments on plutonium, and their order, may be quite different, or they may vanish.", "r²SCAN puts the filled 5f levels of plutonium too high and the empty ones too low, so the real gap may be much wider than r²SCAN's, as it was by 1.5 to 2 eV in our tests of three dioxides.", "With spin–orbit coupling a gap in r²SCAN is usually too narrow, so it needn't be nearer the real one than the gap without."], "caution": "Some of these results are doubtful; see the notes after them.", "structure": {"cell": {"a": 9.281, "b": 5.816, "c": 5.227, "beta": 102.67}, "sites": [["Pu", "2a", 0, 0, 0], ["Nb", "4i", 0.3304, 0, 0.504], ["O", "4i", 0.109, 0, 0.7656], ["O", "4i", 0.4463, 0, 0.2628], ["O", "8j", 0.1692, 0.2153, 0.2915]], "relaxed_in": "r²SCAN", "starting_structure": "a calculated one from the Alexandria database"}, "values": {"magnetic_order": "ferromagnetic", "kind_of_order_is_decided_in_this_method": false, "net_moment_μB_per_formula_unit": 2.0, "magnetisation_T": 0.17, "site_moments_μB": {"Pu": 1.64, "O1": -0.1}, "with_spin_orbit": {"sizes_of_spin_moments_μB": {"Pu": 1.55}, "net_spin_moment_μB_per_formula_unit": 1.9}, "without_it_on_the_same_k_points": {"sizes_of_spin_moments_μB": {"Pu": 1.64}, "net_spin_moment_μB_per_formula_unit": 2.0}, "list_of_orders": [{"order": "parallel spins", "energy_meV_per_magnetic_atom": 0}, {"order": "spins opposed in none of the Pu–Pu pairs at 5.23 Å and half at 5.48 Å", "energy_meV_per_magnetic_atom": 0.0}, {"order": "spins opposed in all of the Pu–Pu pairs at 5.23 Å and half at 5.48 Å", "energy_meV_per_magnetic_atom": 0.1}, {"order": "spins opposed in all of the Pu–Pu pairs at 5.23 Å and all at 5.48 Å", "energy_meV_per_magnetic_atom": 0.1}]}, "ground_state": {"method": "r²SCAN", "program": "dft", "energy_above_hull_meV_per_atom": 23}, "notes_on_the_results": {"notes": ["By their coarse meshes of k-points, the list's energies can be several meV off.", "The lowest orders that were compared lie within 1 meV per magnetic atom of each other, so in this method the crystal would order only below about 10 K, if at all, unless other pairs of spins couple more strongly.", "The magnetic order is undecided, since the lowest states are too close to rank with confidence. One of them has opposed spins and no net moment, and the values are for another.", "This is the lowest state found from seven collinear starts. The list's distances and energies, per Pu, are from rougher runs with fewer k-points, on the structure relaxed from parallel spins. With the full k-points, and relaxed only where that promised a gain, the best other state lies within 0.1 meV per Pu of it. The gap depends on the order: in r²SCAN and on the same k-points, another state, with opposed spins and no net moment, has a gap that is 0.05 eV wider. In the rougher runs, an opposed order at +0.3 meV per Pu has a gap in r²SCAN that is 0.12 eV wider than parallel spins'. The list leaves out further states, from +0.3 up."]}}